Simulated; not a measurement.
{"formula": "Hf3ZrCo", "space_group": "Cmmm", "property": "plasma frequency and Fermi velocity", "method": {"name": "r²SCAN", "program": "The DFT code and BoltzTraP2 26.3.1", "known_error": "In our tests on 28 metals, its plasma frequencies missed the measured ones by 13% in the median and were mostly too high, most of all in the magnets Fe and FeSn, at 1.7 and 2.6 times the measured."}, "notes": ["BoltzTraP2 interpolated the bands from 1218 irreducible k-points. The sums over the Fermi surface are at 300 K, without spin–orbit coupling. The plasma frequency is Drude's, unscreened. All electrons are taken to have one mean free path λ, which isn't calculated. Correlations that make electrons heavier are left out.", "The remaining notes are on the crystal's structure and ground state.", "r²SCAN puts the magnetic metals Cr, Fe and Co too low in energy beside many of their compounds, so one that has been made can seem unstable, most of all where that element is among its competing phases."], "structure": {"cell": {"a": 8.909, "b": 13.714, "c": 3.288}, "sites": [["Hf", "2a", 0, 0, 0], ["Hf", "2c", 0.5, 0, 0.5], ["Hf", "8p", 0.1964, 0.3586, 0], ["Zr", "4j", 0, 0.1991, 0.5], ["Co", "4h", 0.2169, 0, 0.5]], "relaxed_in": "r²SCAN", "starting_structure": "a calculated one from the Alexandria database"}, "values": {"plasma_frequency_eV": 3.34, "rms_fermi_velocity_1e5_m_per_s": 2.91, "resistivity_times_mean_free_path_1e-16_ohm_m2": 13.8, "lowest_plasma_frequency_eV": 2.22, "highest_plasma_frequency_eV": 4.54, "resistivity_times_mean_free_path_along_best_axis_1e-16_ohm_m2": 7.88, "resistivity_times_mean_free_path_along_worst_axis_1e-16_ohm_m2": 27.5}, "ground_state": {"method": "r²SCAN", "program": "dft", "energy_above_hull_meV_per_atom": 80, "magnetic_order": "none"}, "notes_on_the_results": {"notes": ["The plasma frequency is 4.54 eV along c, 2.81 along a and 2.22 along b, with a root mean square of 3.34. On their own k-mesh, these sums have 1.01 states per eV and atom at the Fermi level.", "The resistivity times λ is 7.88 × 10⁻¹⁶ Ω m² along c, 18.8 along a and 27.5 along b, with a harmonic mean of 13.8."]}, "run_times": {"this_property": ["r²SCAN single point with band energies, 7 runs (10 atoms, 216 k-points): from 19 s (bands at 80 k-points) to 97 s (bands at 1,218 k-points) on 16 vCPUs, summing to 4.8 min.", "BoltzTraP2, band interpolation and Boltzmann transport, 4 runs (10 atoms, 9 bands): from 3 s (180 irreducible k-points) to 14 s (1,218 irreducible k-points) on 4 vCPUs (AMD EPYC), summing to 26 s.", "Together these used 79 vCPU-minutes."]}}